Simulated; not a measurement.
{"material": "amorphous Al₂Mg₂O₅ on InSb", "family": "amorphous insulators on silicon, germanium and other cubic channels", "design": {"channel": "InSb", "host": "Mg", "guest": "Al", "share": 0.5, "nitrogen": 0}, "what": "one periodic stack of amorphous Al₂Mg₂O₅ and InSb(001), with two interfaces", "formula": "Al50In48Mg50O137Sb40", "method": "A stack is periodic, with two abrupt interfaces on InSb(001), and has no native oxide, interlayer, hydrogen or fixed charge. Both of the channel's faces end in In. The insulator has just enough extra anions to take the electrons of the faces' cut bonds. The insulator was melted and quenched between the faces by the learned potential PET-MAD, with every mass set to 25 u, under restraints that keep the channel whole, its back bonds free of anions, the anions apart and the film unpolarised. Then r²SCAN relaxed it for up to about eight steps at one k-point, with the channel's inner planes held, and lined up the two sides by the potentials at their atoms. The insulator's edges are medians over 6 cells of the glass alone, which PET-MAD quenched and r²SCAN relaxed. They are from PBE0 with 1/ε∞ of exact exchange, in one snapshot of PET-MAD's zero-point and 300 K vibrations. The channel's edges are HSE06's at r²SCAN's lattice, with the valence edge raised as spin–orbit coupling raises r²SCAN's. The code is our DFT code, but for the channel's lattice and spin–orbit shift and the glass's ε∞, which are VASP's.", "check_against_measurements": {"summary": "This method failed its check, against internal photoemission from one group on 12 channels and photoemission from seven groups on silicon. Between channels, a change in the insulator's conduction edge over the channel's valence edge was 0.68 eV off (root mean square), where 0.5 was allowed and predicting no change gives 0.70. A change of insulator was 0.69 eV off for electrons, against 0.64, and 0.87 for holes, against 0.92. Without silica, both were about twice as far off as predicting no change. Against internal photoemission, the conduction edges of insulators other than silica lay 0.5 eV too low on silicon, on average, and 0.5 eV too high on germanium. Barriers for holes were 0.7 eV too high on average, and Al₂O₃'s and HfO₂'s on silicon 0.9 to 2.3 eV too high. Nine of the alloy channels weren't compared, SiGe among them. The channel's gap, which the barrier for electrons subtracts, is unchecked, as are the density, the permittivity and the bonds.", "properties": {}}, "caveats": ["The potential feels no long-range field, and it sets where the ions near the interface end up, and so the interface's dipole. Melting eight pairs again in r²SCAN moved their mean barriers by up to 0.7 eV, and the standard errors leave that out.", "A stack has a gap if r²SCAN gives it over 0.3 eV at its one k-point. The others are averaged in, and the mean is unsound if they are the majority.", "By our own rule, a cell is partly crystallised if its cations' strongest Bragg peak is over half a perfect crystal's. Glassy ones have 0.15 to 0.4 of it, and some lie between.", "The hybrid's gaps of these glasses can miss those of real films by about 2 eV either way. Silica's is 9.9 eV against a measured 8.9 (Afanas'ev and Stesmans, 2000)."], "caution": "Some of these results are doubtful; see the notes after them.", "against_photoemission": "This very pair wasn't compared. In the check's Al₂O₃ on InSb, the insulator's conduction edge over the channel's valence edge is 0.12 eV above one group's measured value, and the barrier for holes is 0.94 eV above what follows from that group's gap of the insulator. This design may miss by another amount.", "this_stack": {"electron_barrier_ev": 3.3, "hole_barrier_ev": 3.277, "r2scan_gap_at_one_k_point_ev": 1.112}, "mean_of_all_stacks": {"electron_barrier_ev": 3.139, "hole_barrier_ev": 3.437, "percent_with_a_gap": 90.0}, "partly_crystallised": false, "strongest_bragg_peak_of_the_cations": 0.188, "mean_atom_of_the_channel_faces": {"bonds_to_insulator_anions": 2.312, "bonds_to_insulator_cations": 0.438, "bonds_along_the_face": 0.125, "share_with_under_four_bonds": 0.0}, "largest_force_left_ev_angstrom": 0.192, "quench_ps": 14.1, "structure_from_learned_potential": {"lattice_angstrom": [[13.113, 0.0, 0.0], [0.0, 13.113, 0.0], [0.0, 0.0, 34.705]], "sites_fractional": [["In", 0.0103, 0.0385, 0.4731], ["In", 0.3015, 0.2856, 0.4682], ["In", 0.9862, 0.4883, 0.4574], ["In", 0.2473, 0.7655, 0.4773], ["In", 0.5608, 0.0488, 0.4657], ["In", 0.7724, 0.2681, 0.4843], ["In", 0.4875, 0.5048, 0.4718], ["In", 0.7685, 0.7845, 0.4783], ["Sb", 0.1408, 0.3733, 0.4241], ["Sb", 0.3918, 0.1308, 0.4218], ["Sb", 0.1165, 0.8829, 0.4293], ["Sb", 0.3703, 0.6395, 0.4277], ["Sb", 0.6347, 0.3813, 0.4314], ["Sb", 0.878, 0.1495, 0.4256], ["Sb", 0.641, 0.8837, 0.4251], ["Sb", 0.8668, 0.6383, 0.4234], ["In", 0.0082, 0.2573, 0.3765], ["In", 0.2509, 0.9994, 0.3795], ["In", 0.0006, 0.7517, 0.378], ["In", 0.256, 0.5073, 0.3779], ["In", 0.5142, 0.2627, 0.3777], ["In", 0.7617, 0.0098, 0.3778], ["In", 0.5041, 0.7542, 0.3792], ["In", 0.7515, 0.5018, 0.3787], ["Sb", 0.125, 0.125, 0.3306], ["Sb", 0.375, 0.375, 0.3306], ["Sb", 0.125, 0.625, 0.3306], ["Sb", 0.375, 0.875, 0.3306], ["Sb", 0.625, 0.125, 0.3306], ["Sb", 0.875, 0.375, 0.3306], ["Sb", 0.625, 0.625, 0.3306], ["Sb", 0.875, 0.875, 0.3306], ["In", 0.0, 0.0, 0.2834], ["In", 0.25, 0.25, 0.2834], ["In", 0.0, 0.5, 0.2834], ["In", 0.25, 0.75, 0.2834], ["In", 0.5, 0.0, 0.2834], ["In", 0.75, 0.25, 0.2834], ["In", 0.5, 0.5, 0.2834], ["In", 0.75, 0.75, 0.2834], ["Sb", 0.125, 0.375, 0.2361], ["Sb", 0.375, 0.125, 0.2361], ["Sb", 0.125, 0.875, 0.2361], ["Sb", 0.375, 0.625, 0.2361], ["Sb", 0.625, 0.375, 0.2361], ["Sb", 0.875, 0.125, 0.2361], ["Sb", 0.625, 0.875, 0.2361], ["Sb", 0.875, 0.625, 0.2361], ["In", 0.0, 0.25, 0.1889], ["In", 0.25, 0.0, 0.1889], ["In", 0.0, 0.75, 0.1889], ["In", 0.25, 0.5, 0.1889], ["In", 0.5, 0.25, 0.1889], ["In", 0.75, 0.0, 0.1889], ["In", 0.5, 0.75, 0.1889], ["In", 0.75, 0.5, 0.1889], ["Sb", 0.125, 0.125, 0.1417], ["Sb", 0.375, 0.375, 0.1417], ["Sb", 0.125, 0.625, 0.1417], ["Sb", 0.375, 0.875, 0.1417], ["Sb", 0.625, 0.125, 0.1417], ["Sb", 0.875, 0.375, 0.1417], ["Sb", 0.625, 0.625, 0.1417], ["Sb", 0.875, 0.875, 0.1417], ["In", 0.9975, 0.0075, 0.0918], ["In", 0.253, 0.2465, 0.0933], ["In", 0.0005, 0.4992, 0.0952], ["In", 0.2389, 0.7622, 0.0946], ["In", 0.5042, 0.994, 0.0922], ["In", 0.7549, 0.2479, 0.0959], ["In", 0.499, 0.5027, 0.0962], ["In", 0.7557, 0.7438, 0.0942], ["Sb", 0.1149, 0.3692, 0.046], ["Sb", 0.3631, 0.1103, 0.0438], ["Sb", 0.111, 0.875, 0.0432], ["Sb", 0.381, 0.6409, 0.0527], ["Sb", 0.6292, 0.3768, 0.0512], ["Sb", 0.8671, 0.1318, 0.0425], ["Sb", 0.6149, 0.8466, 0.0471], ["Sb", 0.8767, 0.6153, 0.0459], ["In", 0.962, 0.2885, 0.9925], ["In", 0.2777, 0.9373, 0.9938], ["In", 0.9828, 0.7405, 0.9914], ["In", 0.2201, 0.5382, 0.0175], ["In", 0.5267, 0.2194, 0.0127], ["In", 0.7417, 0.9662, 0.0031], ["In", 0.4531, 0.7571, 0.9881], ["In", 0.761, 0.4767, 0.9991], ["O", 0.2087, 0.0084, 0.946], ["O", 0.2617, 0.0124, 0.5578], ["Al", 0.434, 0.8761, 0.5241], ["O", 0.5022, 0.9529, 0.6904], ["O", 0.2902, 0.1799, 0.5128], ["Mg", 0.1644, 0.0558, 0.7249], ["O", 0.5412, 0.4298, 0.6002], ["O", 0.8913, 0.5209, 0.76], ["Al", 0.8898, 0.6792, 0.864], ["Mg", 0.2949, 0.0412, 0.8971], ["O", 0.5761, 0.27, 0.8304], ["Al", 0.4675, 0.2365, 0.6887], ["O", 0.5858, 0.5565, 0.855], ["O", 0.0791, 0.6293, 0.6638], ["Mg", 0.9422, 0.977, 0.7535], ["Mg", 0.5183, 0.5646, 0.5811], ["O", 0.2257, 0.7495, 0.6082], ["Al", 0.8329, 0.8554, 0.8174], ["O", 0.0116, 0.0942, 0.9259], ["Al", 0.6798, 0.1826, 0.8323], ["O", 0.2587, 0.9908, 0.8437], ["O", 0.2525, 0.1853, 0.9069], ["Mg", 0.6395, 0.4192, 0.8298], ["Mg", 0.1342, 0.5059, 0.646], ["Mg", 0.9745, 0.1608, 0.662], ["Al", 0.9504, 0.3593, 0.6212], ["O", 0.494, 0.2476, 0.563], ["O", 0.1752, 0.5106, 0.5891], ["Al", 0.7374, 0.9091, 0.5799], ["O", 0.4283, 0.2348, 0.7745], ["Al", 0.3612, 0.979, 0.5935], ["Mg", 0.923, 0.4693, 0.9186], ["Mg", 0.3813, 0.6004, 0.7604], ["O", 0.7117, 0.838, 0.6194], ["O", 0.6255, 0.6669, 0.5794], ["O", 0.1238, 0.6476, 0.9885], ["Al", 0.5225, 0.9869, 0.9566], ["O", 0.5855, 0.7256, 0.6631], ["O", 0.8619, 0.39, 0.9624], ["Mg", 0.0904, 0.2818, 0.8159], ["O", 0.6057, 0.0813, 0.9805], ["Al", 0.5927, 0.0399, 0.7105], ["O", 0.9211, 0.3403, 0.8823], ["O", 0.4974, 0.7649, 0.5191], ["O", 0.8985, 0.778, 0.5121], ["Al", 0.0571, 0.8039, 0.7709], ["Al", 0.8529, 0.5948, 0.7211], ["Mg", 0.1164, 0.5996, 0.5512], ["Mg", 0.6195, 0.0763, 0.6246], ["O", 0.8261, 0.2198, 0.5408], ["Mg", 0.686, 0.838, 0.747], ["Al", 0.1844, 0.0917, 0.63], ["O", 0.2398, 0.2987, 0.7241], ["O", 0.9326, 0.2256, 0.613], ["O", 0.4588, 0.248, 0.6394], ["Al", 0.8796, 0.0719, 0.9334], ["O", 0.3863, 0.5315, 0.809], ["O", 0.389, 0.3929, 0.4937], ["Al", 0.3717, 0.5102, 0.9245], ["Mg", 0.9422, 0.1913, 0.7505], ["Mg", 0.6644, 0.6993, 0.8372], ["O", 0.2957, 0.7855, 0.9734], ["O", 0.6242, 0.1241, 0.9], ["O", 0.7783, 0.6233, 0.6371], ["O", 0.497, 0.4682, 0.9303], ["O", 0.8789, 0.5004, 0.6868], ["Al", 0.9318, 0.8883, 0.5372], ["Mg", 0.3811, 0.4812, 0.6938], ["O", 0.0625, 0.8739, 0.5511], ["Al", 0.3067, 0.5072, 0.6006], ["O", 0.3483, 0.7495, 0.7572], ["O", 0.7898, 0.4172, 0.8239], ["O", 0.0197, 0.855, 0.7247], ["Mg", 0.5863, 0.2567, 0.7619], ["Mg", 0.2811, 0.4388, 0.8259], ["O", 0.8211, 0.5345, 0.545], ["O", 0.9388, 0.6923, 0.7039], ["Al", 0.1949, 0.8734, 0.8391], ["Al", 0.6642, 0.1641, 0.9464], ["Mg", 0.9371, 0.6601, 0.6355], ["Al", 0.5987, 0.8043, 0.9114], ["O", 0.8722, 0.9208, 0.5803], ["O", 0.1259, 0.3415, 0.8681], ["O", 0.8365, 0.0838, 0.7375], ["Mg", 0.6177, 0.6459, 0.7096], ["Al", 0.1862, 0.1753, 0.5436], ["O", 0.6649, 0.3642, 0.8934], ["Al", 0.0802, 0.7654, 0.896], ["Mg", 0.6859, 0.9893, 0.8838], ["Mg", 0.0869, 0.7783, 0.5962], ["O", 0.0926, 0.0814, 0.5267], ["Al", 0.8049, 0.0136, 0.6941], ["Al", 0.9197, 0.454, 0.5335], ["Al", 0.2249, 0.6821, 0.9579], ["O", 0.3767, 0.7847, 0.6797], ["Al", 0.8715, 0.3157, 0.8335], ["Mg", 0.1309, 0.0566, 0.8064], ["O", 0.6728, 0.0477, 0.8296], ["O", 0.016, 0.818, 0.9367], ["O", 0.6482, 0.9887, 0.7533], ["Mg", 0.5916, 0.5809, 0.9149], ["O", 0.1302, 0.1395, 0.6731], ["O", 0.6886, 0.7065, 0.8998], ["O", 0.294, 0.5328, 0.6514], ["O", 0.5074, 0.708, 0.8129], ["O", 0.097, 0.4496, 0.7156], ["O", 0.2523, 0.1123, 0.7739], ["O", 0.0775, 0.2745, 0.9498], ["Al", 0.2906, 0.8159, 0.7186], ["Al", 0.4619, 0.7951, 0.7773], ["Al", 0.4446, 0.2449, 0.8238], ["O", 0.0223, 0.6985, 0.859], ["Mg", 0.9531, 0.4113, 0.7247], ["Mg", 0.0797, 0.9561, 0.9264], ["O", 0.5503, 0.7822, 0.7356], ["Al", 0.4922, 0.1331, 0.8915], ["O", 0.9183, 0.8042, 0.7814], ["O", 0.4575, 0.9203, 0.7934], ["O", 0.1777, 0.3841, 0.7922], ["O", 0.4748, 0.0491, 0.5974], ["Al", 0.7764, 0.6586, 0.9349], ["O", 0.6588, 0.1329, 0.5007], ["O", 0.0459, 0.0811, 0.758], ["O", 0.8324, 0.7559, 0.9611], ["O", 0.6694, 0.5015, 0.6921], ["O", 0.5659, 0.1711, 0.7136], ["O", 0.9071, 0.0328, 0.6644], ["Mg", 0.592, 0.9273, 0.8165], ["O", 0.4595, 0.2591, 0.9068], ["Al", 0.0801, 0.4679, 0.8656], ["O", 0.9506, 0.292, 0.7935], ["Al", 0.2571, 0.6491, 0.8688], ["Mg", 0.0868, 0.6213, 0.8173], ["O", 0.8614, 0.9703, 0.9652], ["Al", 0.2005, 0.4132, 0.7451], ["Mg", 0.5542, 0.1075, 0.5517], ["O", 0.9731, 0.2691, 0.704], ["O", 0.6984, 0.8504, 0.5361], ["O", 0.1154, 0.8978, 0.7986], ["O", 0.0065, 0.8117, 0.6424], ["Al", 0.8651, 0.5201, 0.8091], ["O", 0.7968, 0.1769, 0.9419], ["O", 0.0121, 0.5454, 0.515], ["Mg", 0.901, 0.0805, 0.8468], ["O", 0.8377, 0.0068, 0.8917], ["O", 0.1112, 0.282, 0.5404], ["Al", 0.3123, 0.731, 0.5712], ["Mg", 0.0367, 0.2317, 0.891], ["O", 0.968, 0.3909, 0.5726], ["O", 0.3269, 0.3814, 0.5838], ["Al", 0.0564, 0.7596, 0.6852], ["Mg", 0.6846, 0.5478, 0.5322], ["O", 0.0418, 0.1449, 0.8422], ["O", 0.8111, 0.894, 0.7193], ["Al", 0.5052, 0.8154, 0.6871], ["Mg", 0.9099, 0.652, 0.5393], ["O", 0.3305, 0.8928, 0.4922], ["Mg", 0.1611, 0.359, 0.5842], ["O", 0.2283, 0.699, 0.5316], ["O", 0.1888, 0.694, 0.9099], ["O", 0.2927, 0.0127, 0.6356], ["O", 0.0956, 0.6784, 0.768], ["O", 0.8716, 0.6046, 0.9058], ["O", 0.854, 0.989, 0.8037], ["Mg", 0.3626, 0.0304, 0.806], ["O", 0.8554, 0.812, 0.8653], ["O", 0.7074, 0.8253, 0.8031], ["O", 0.1877, 0.7432, 0.701], ["O", 0.3781, 0.6137, 0.5835], ["O", 0.7013, 0.5632, 0.9554], ["Mg", 0.9726, 0.2437, 0.5542], ["Al", 0.3289, 0.2876, 0.8937], ["Al", 0.3189, 0.2048, 0.7467], ["Al", 0.7706, 0.4944, 0.6567], ["Mg", 0.1187, 0.2931, 0.6878], ["Mg", 0.1409, 0.601, 0.7218], ["O", 0.3775, 0.5972, 0.8827], ["O", 0.7106, 0.1896, 0.7825], ["O", 0.6808, 0.6677, 0.5012], ["Al", 0.7455, 0.0602, 0.7777], ["O", 0.0877, 0.0187, 0.607], ["O", 0.6862, 0.0364, 0.6739], ["Al", 0.6781, 0.7133, 0.6253], ["O", 0.6289, 0.914, 0.94], ["O", 0.0013, 0.6633, 0.5824], ["Mg", 0.1546, 0.1477, 0.9468], ["Mg", 0.9589, 0.9458, 0.6254], ["O", 0.5429, 0.5041, 0.5281], ["O", 0.8914, 0.9927, 0.5087], ["O", 0.2429, 0.75, 0.838], ["O", 0.8182, 0.3925, 0.6279], ["Al", 0.4659, 0.5982, 0.8391], ["O", 0.0801, 0.3679, 0.6381], ["Mg", 0.3667, 0.2317, 0.5959], ["O", 0.8102, 0.6331, 0.8273], ["O", 0.7625, 0.6953, 0.7317], ["O", 0.5168, 0.7187, 0.9359], ["O", 0.1174, 0.8856, 0.88], ["Mg", 0.3284, 0.0387, 0.5055], ["Mg", 0.3634, 0.011, 0.685], ["Al", 0.8791, 0.7865, 0.7309], ["O", 0.2205, 0.1897, 0.5953], ["Mg", 0.7924, 0.2998, 0.9071], ["O", 0.2635, 0.9449, 0.7187], ["Mg", 0.2728, 0.6915, 0.6552], ["O", 0.6017, 0.276, 0.9614], ["O", 0.478, 0.3657, 0.7037], ["O", 0.9875, 0.509, 0.832], ["Mg", 0.1536, 0.387, 0.9283], ["O", 0.4416, 0.921, 0.9876], ["Mg", 0.8659, 0.863, 0.9219], ["O", 0.6096, 0.4044, 0.7685], ["O", 0.3529, 0.321, 0.8457], ["O", 0.4922, 0.5617, 0.7235], ["O", 0.1872, 0.5447, 0.8493], ["O", 0.2759, 0.5215, 0.7341], ["O", 0.3028, 0.5718, 0.961], ["O", 0.6561, 0.2213, 0.6146], ["O", 0.5962, 0.8718, 0.8685], ["Al", 0.1287, 0.9852, 0.5604], ["Al", 0.6179, 0.7431, 0.5359], ["O", 0.4775, 0.0057, 0.5178], ["Al", 0.5515, 0.2991, 0.6071], ["O", 0.0647, 0.4949, 0.9144], ["O", 0.2968, 0.4005, 0.9179], ["Al", 0.5717, 0.45, 0.7241], ["Mg", 0.777, 0.0777, 0.5319], ["Mg", 0.4513, 0.3836, 0.5457], ["O", 0.4339, 0.122, 0.8462], ["O", 0.8958, 0.3815, 0.4912], ["O", 0.3666, 0.153, 0.7033], ["Al", 0.5568, 0.3501, 0.9212], ["O", 0.803, 0.2072, 0.8523], ["O", 0.688, 0.0346, 0.5755], ["O", 0.4397, 0.0389, 0.921], ["O", 0.3813, 0.8535, 0.5718], ["Mg", 0.7871, 0.2583, 0.598]]}, "structure_after_r2scan": {"lattice_angstrom": [[13.113, 0.0, 0.0], [0.0, 13.113, 0.0], [0.0, 0.0, 34.705]], "sites_fractional": [["In", 0.0009, 0.0223, 0.4718], ["In", 0.2921, 0.2749, 0.4656], ["In", 0.98, 0.4723, 0.4604], ["In", 0.2439, 0.7531, 0.4771], ["In", 0.5483, 0.0325, 0.4667], ["In", 0.7612, 0.2539, 0.4841], ["In", 0.4965, 0.5013, 0.4753], ["In", 0.7493, 0.7502, 0.4801], ["Sb", 0.1374, 0.3726, 0.4229], ["Sb", 0.388, 0.1213, 0.421], ["Sb", 0.1128, 0.8714, 0.4287], ["Sb", 0.3767, 0.634, 0.4295], ["Sb", 0.632, 0.3752, 0.4319], ["Sb", 0.8755, 0.1434, 0.4257], ["Sb", 0.6415, 0.8746, 0.4261], ["Sb", 0.8656, 0.6252, 0.4248], ["In", 0.0049, 0.254, 0.3765], ["In", 0.2452, 0.9932, 0.3796], ["In", 0.9949, 0.7462, 0.3781], ["In", 0.2588, 0.5094, 0.3785], ["In", 0.5105, 0.2593, 0.3784], ["In", 0.7586, 0.0059, 0.3784], ["In", 0.5031, 0.7538, 0.3798], ["In", 0.7465, 0.4961, 0.3786], ["Sb", 0.125, 0.125, 0.3306], ["Sb", 0.375, 0.375, 0.3306], ["Sb", 0.125, 0.625, 0.3306], ["Sb", 0.375, 0.875, 0.3306], ["Sb", 0.625, 0.125, 0.3306], ["Sb", 0.875, 0.375, 0.3306], ["Sb", 0.625, 0.625, 0.3306], ["Sb", 0.875, 0.875, 0.3306], ["In", 0.0, 0.0, 0.2834], ["In", 0.25, 0.25, 0.2834], ["In", 0.0, 0.5, 0.2834], ["In", 0.25, 0.75, 0.2834], ["In", 0.5, 0.0, 0.2834], ["In", 0.75, 0.25, 0.2834], ["In", 0.5, 0.5, 0.2834], ["In", 0.75, 0.75, 0.2834], ["Sb", 0.125, 0.375, 0.2361], ["Sb", 0.375, 0.125, 0.2361], ["Sb", 0.125, 0.875, 0.2361], ["Sb", 0.375, 0.625, 0.2361], ["Sb", 0.625, 0.375, 0.2361], ["Sb", 0.875, 0.125, 0.2361], ["Sb", 0.625, 0.875, 0.2361], ["Sb", 0.875, 0.625, 0.2361], ["In", 0.0, 0.25, 0.1889], ["In", 0.25, 0.0, 0.1889], ["In", 0.0, 0.75, 0.1889], ["In", 0.25, 0.5, 0.1889], ["In", 0.5, 0.25, 0.1889], ["In", 0.75, 0.0, 0.1889], ["In", 0.5, 0.75, 0.1889], ["In", 0.75, 0.5, 0.1889], ["Sb", 0.125, 0.125, 0.1417], ["Sb", 0.375, 0.375, 0.1417], ["Sb", 0.125, 0.625, 0.1417], ["Sb", 0.375, 0.875, 0.1417], ["Sb", 0.625, 0.125, 0.1417], ["Sb", 0.875, 0.375, 0.1417], ["Sb", 0.625, 0.625, 0.1417], ["Sb", 0.875, 0.875, 0.1417], ["In", 0.9975, 0.0065, 0.0911], ["In", 0.251, 0.2469, 0.0926], ["In", 0.9963, 0.5026, 0.0943], ["In", 0.2358, 0.7636, 0.0937], ["In", 0.5001, 0.9959, 0.0919], ["In", 0.7534, 0.2478, 0.0956], ["In", 0.497, 0.5037, 0.0956], ["In", 0.7489, 0.75, 0.0938], ["Sb", 0.1056, 0.3648, 0.0454], ["Sb", 0.3512, 0.1036, 0.0427], ["Sb", 0.1006, 0.868, 0.0411], ["Sb", 0.3691, 0.6335, 0.0507], ["Sb", 0.6202, 0.3703, 0.051], ["Sb", 0.8614, 0.1271, 0.0419], ["Sb", 0.6014, 0.8427, 0.0468], ["Sb", 0.8633, 0.6143, 0.0457], ["In", 0.9506, 0.2839, 0.9922], ["In", 0.2614, 0.9294, 0.9895], ["In", 0.9638, 0.7317, 0.9881], ["In", 0.2046, 0.5332, 0.0149], ["In", 0.513, 0.2147, 0.0128], ["In", 0.7291, 0.9691, 0.0059], ["In", 0.4285, 0.7449, 0.9849], ["In", 0.7464, 0.4734, 0.999], ["O", 0.1892, 0.995, 0.9416], ["O", 0.25, 0.0129, 0.5587], ["Al", 0.4142, 0.8696, 0.5254], ["O", 0.4788, 0.9427, 0.6887], ["O", 0.2858, 0.1808, 0.5146], ["Mg", 0.1399, 0.045, 0.7232], ["O", 0.5936, 0.4199, 0.6185], ["O", 0.8483, 0.5023, 0.7517], ["Al", 0.8625, 0.6624, 0.8605], ["Mg", 0.2777, 0.0312, 0.8928], ["O", 0.5531, 0.2514, 0.8292], ["Al", 0.4518, 0.2257, 0.6895], ["O", 0.5597, 0.5445, 0.8537], ["O", 0.055, 0.6108, 0.6645], ["Mg", 0.9167, 0.9569, 0.7508], ["Mg", 0.4999, 0.5209, 0.5867], ["O", 0.2045, 0.7176, 0.6052], ["Al", 0.8061, 0.839, 0.8154], ["O", 0.9905, 0.0807, 0.9237], ["Al", 0.6582, 0.1673, 0.8299], ["O", 0.2332, 0.9754, 0.84], ["O", 0.2326, 0.1736, 0.9049], ["Mg", 0.6169, 0.4062, 0.8307], ["Mg", 0.1172, 0.4922, 0.6445], ["Mg", 0.9543, 0.1436, 0.6621], ["Al", 0.9216, 0.3414, 0.6228], ["O", 0.4913, 0.243, 0.5654], ["O", 0.1687, 0.4804, 0.587], ["Al", 0.7189, 0.884, 0.5764], ["O", 0.4046, 0.2178, 0.7742], ["Al", 0.346, 0.9724, 0.5946], ["Mg", 0.8964, 0.4549, 0.9172], ["Mg", 0.3541, 0.591, 0.7601], ["O", 0.6782, 0.8201, 0.6159], ["O", 0.5951, 0.6431, 0.5777], ["O", 0.1057, 0.6409, 0.9866], ["Al", 0.5057, 0.9753, 0.9565], ["O", 0.553, 0.7125, 0.6613], ["O", 0.8509, 0.3874, 0.9655], ["Mg", 0.0689, 0.2634, 0.8139], ["O", 0.5904, 0.0702, 0.9807], ["Al", 0.5714, 0.0268, 0.7095], ["O", 0.8958, 0.327, 0.8806], ["O", 0.4683, 0.7536, 0.5181], ["O", 0.8822, 0.7577, 0.5137], ["Al", 0.026, 0.7837, 0.7691], ["Al", 0.7929, 0.5666, 0.7115], ["Mg", 0.1104, 0.5855, 0.5533], ["Mg", 0.6038, 0.0419, 0.6229], ["O", 0.8105, 0.1993, 0.5402], ["Mg", 0.6599, 0.8236, 0.7458], ["Al", 0.1682, 0.0892, 0.6284], ["O", 0.2229, 0.2914, 0.7205], ["O", 0.9166, 0.2067, 0.6126], ["O", 0.4506, 0.2461, 0.6405], ["Al", 0.8588, 0.0594, 0.932], ["O", 0.3595, 0.5179, 0.8076], ["O", 0.3868, 0.3832, 0.4869], ["Al", 0.3488, 0.499, 0.9225], ["Mg", 0.9154, 0.1769, 0.7488], ["Mg", 0.6392, 0.6815, 0.8342], ["O", 0.2745, 0.7781, 0.9685], ["O", 0.6039, 0.1134, 0.8998], ["O", 0.7355, 0.5985, 0.6332], ["O", 0.474, 0.4574, 0.9292], ["O", 0.8496, 0.4837, 0.6748], ["Al", 0.9191, 0.8702, 0.5366], ["Mg", 0.3574, 0.4648, 0.6953], ["O", 0.0494, 0.8594, 0.5522], ["Al", 0.296, 0.5, 0.601], ["O", 0.3209, 0.7393, 0.7556], ["O", 0.7662, 0.4013, 0.8207], ["O", 0.9876, 0.8292, 0.723], ["Mg", 0.5655, 0.2452, 0.7624], ["Mg", 0.2567, 0.4231, 0.8248], ["O", 0.8099, 0.5218, 0.5455], ["O", 0.8942, 0.6751, 0.6943], ["Al", 0.1702, 0.8572, 0.8351], ["Al", 0.6451, 0.1533, 0.9461], ["Mg", 0.9055, 0.6082, 0.6408], ["Al", 0.5754, 0.7929, 0.9095], ["O", 0.8537, 0.8969, 0.5792], ["O", 0.0998, 0.3269, 0.8655], ["O", 0.8125, 0.0668, 0.7352], ["Mg", 0.5848, 0.6392, 0.7094], ["Al", 0.1793, 0.1619, 0.5443], ["O", 0.6411, 0.3546, 0.8913], ["Al", 0.0533, 0.7508, 0.8922], ["Mg", 0.662, 0.977, 0.883], ["Mg", 0.0659, 0.7587, 0.598], ["O", 0.0968, 0.0609, 0.5203], ["Al", 0.7838, 0.9942, 0.6924], ["Al", 0.907, 0.4386, 0.535], ["Al", 0.2032, 0.6741, 0.9542], ["O", 0.3485, 0.7783, 0.6783], ["Al", 0.8494, 0.3025, 0.8311], ["Mg", 0.1044, 0.0403, 0.8038], ["O", 0.6499, 0.0335, 0.8284], ["O", 0.9949, 0.807, 0.9338], ["O", 0.6238, 0.9742, 0.7523], ["Mg", 0.5689, 0.5696, 0.9135], ["O", 0.1095, 0.1302, 0.6718], ["O", 0.6644, 0.6941, 0.8977], ["O", 0.2739, 0.52, 0.6516], ["O", 0.4801, 0.6936, 0.8102], ["O", 0.0714, 0.4334, 0.7152], ["O", 0.2252, 0.1035, 0.7712], ["O", 0.0577, 0.2616, 0.9479], ["Al", 0.2615, 0.8058, 0.7175], ["Al", 0.4344, 0.784, 0.7759], ["Al", 0.421, 0.2295, 0.8235], ["O", 0.9953, 0.6805, 0.856], ["Mg", 0.9238, 0.4036, 0.717], ["Mg", 0.0602, 0.9436, 0.9213], ["O", 0.5216, 0.7719, 0.7339], ["Al", 0.4715, 0.1223, 0.8918], ["O", 0.8885, 0.7835, 0.7796], ["O", 0.4323, 0.9089, 0.7921], ["O", 0.159, 0.3632, 0.7903], ["O", 0.4639, 0.0322, 0.5977], ["Al", 0.7539, 0.6464, 0.9323], ["O", 0.6467, 0.1216, 0.4994], ["O", 0.0192, 0.0642, 0.7551], ["O", 0.8139, 0.7407, 0.9586], ["O", 0.6591, 0.496, 0.6974], ["O", 0.5488, 0.1585, 0.7137], ["O", 0.8853, 0.0164, 0.6624], ["Mg", 0.5669, 0.9143, 0.8154], ["O", 0.4391, 0.2484, 0.9067], ["Al", 0.05, 0.4519, 0.862], ["O", 0.9289, 0.2725, 0.7926], ["Al", 0.2301, 0.6334, 0.8658], ["Mg", 0.0606, 0.6038, 0.8145], ["O", 0.8392, 0.9593, 0.9643], ["Al", 0.1768, 0.4006, 0.7438], ["Mg", 0.5449, 0.0987, 0.5536], ["O", 0.9464, 0.2556, 0.7018], ["O", 0.6776, 0.819, 0.5338], ["O", 0.0892, 0.8794, 0.7946], ["O", 0.0043, 0.8146, 0.6422], ["Al", 0.8373, 0.504, 0.8023], ["O", 0.7774, 0.1662, 0.9403], ["O", 0.0032, 0.528, 0.5176], ["Mg", 0.8779, 0.0646, 0.8448], ["O", 0.8152, 0.9937, 0.8905], ["O", 0.0897, 0.257, 0.5403], ["Al", 0.3014, 0.7166, 0.5709], ["Mg", 0.0123, 0.2172, 0.8891], ["O", 0.9543, 0.3737, 0.5742], ["O", 0.3712, 0.3973, 0.5868], ["Al", 0.0269, 0.743, 0.683], ["Mg", 0.6702, 0.5357, 0.5409], ["O", 0.0192, 0.1273, 0.8407], ["O", 0.787, 0.8765, 0.7182], ["Al", 0.4773, 0.8057, 0.6857], ["Mg", 0.902, 0.6358, 0.5425], ["O", 0.3111, 0.8887, 0.4937], ["Mg", 0.1089, 0.3441, 0.5841], ["O", 0.2221, 0.6814, 0.5301], ["O", 0.1624, 0.6806, 0.9067], ["O", 0.2732, 0.0065, 0.6352], ["O", 0.0634, 0.6585, 0.7652], ["O", 0.8445, 0.5887, 0.9024], ["O", 0.8294, 0.9722, 0.8018], ["Mg", 0.3376, 0.0192, 0.8035], ["O", 0.8302, 0.7959, 0.8631], ["O", 0.6799, 0.8103, 0.8019], ["O", 0.161, 0.7304, 0.6999], ["O", 0.3702, 0.6051, 0.5857], ["O", 0.6805, 0.5518, 0.9543], ["Mg", 0.9524, 0.2227, 0.5548], ["Al", 0.3092, 0.2765, 0.8933], ["Al", 0.2961, 0.195, 0.7449], ["Al", 0.7162, 0.464, 0.6458], ["Mg", 0.0937, 0.2824, 0.6878], ["Mg", 0.1151, 0.5863, 0.72], ["O", 0.3509, 0.5836, 0.8806], ["O", 0.6908, 0.1747, 0.7807], ["O", 0.6447, 0.6375, 0.4999], ["Al", 0.7226, 0.0444, 0.7757], ["O", 0.0717, 0.0221, 0.6021], ["O", 0.6647, 0.0162, 0.6732], ["Al", 0.6438, 0.6958, 0.6233], ["O", 0.6079, 0.9012, 0.9384], ["O", 0.988, 0.6368, 0.5866], ["Mg", 0.1342, 0.1343, 0.9441], ["Mg", 0.9459, 0.937, 0.6226], ["O", 0.538, 0.4706, 0.5333], ["O", 0.8837, 0.977, 0.5086], ["O", 0.2179, 0.7339, 0.8347], ["O", 0.7887, 0.3612, 0.6237], ["Al", 0.4398, 0.5847, 0.8373], ["O", 0.0516, 0.3579, 0.639], ["Mg", 0.3584, 0.2407, 0.5977], ["O", 0.7843, 0.6157, 0.8234], ["O", 0.7269, 0.6812, 0.7296], ["O", 0.4933, 0.7063, 0.9335], ["O", 0.0892, 0.8698, 0.8749], ["Mg", 0.3145, 0.0354, 0.5055], ["Mg", 0.3404, 0.0007, 0.6851], ["Al", 0.8483, 0.7616, 0.728], ["O", 0.2123, 0.1928, 0.5963], ["Mg", 0.7648, 0.2788, 0.9009], ["O", 0.239, 0.9356, 0.7179], ["Mg", 0.2502, 0.6798, 0.6554], ["O", 0.5838, 0.2667, 0.9604], ["O", 0.4611, 0.354, 0.7059], ["O", 0.9615, 0.4904, 0.8256], ["Mg", 0.1289, 0.3745, 0.9243], ["O", 0.4243, 0.9084, 0.9873], ["Mg", 0.8417, 0.8511, 0.9203], ["O", 0.5853, 0.3932, 0.7708], ["O", 0.333, 0.3094, 0.8453], ["O", 0.4673, 0.5493, 0.7235], ["O", 0.1597, 0.5285, 0.8468], ["O", 0.2499, 0.5105, 0.7333], ["O", 0.2829, 0.5648, 0.9589], ["O", 0.6396, 0.1872, 0.6129], ["O", 0.5692, 0.8622, 0.8673], ["Al", 0.1181, 0.9718, 0.5582], ["Al", 0.5862, 0.7196, 0.5346], ["O", 0.4636, 0.997, 0.5182], ["Al", 0.5526, 0.2869, 0.6106], ["O", 0.0373, 0.4805, 0.9107], ["O", 0.2735, 0.3891, 0.917], ["Al", 0.5512, 0.4416, 0.7268], ["Mg", 0.7632, 0.058, 0.529], ["Mg", 0.4404, 0.3578, 0.5372], ["O", 0.4066, 0.1081, 0.8474], ["O", 0.8858, 0.3662, 0.4927], ["O", 0.3485, 0.1436, 0.7022], ["Al", 0.5356, 0.3402, 0.9205], ["O", 0.7796, 0.1938, 0.8505], ["O", 0.674, 0.0106, 0.5715], ["O", 0.4204, 0.0289, 0.9219], ["O", 0.3595, 0.8454, 0.5729], ["Mg", 0.7701, 0.2252, 0.5973]]}, "definitions": "The barrier for holes is the channel's valence edge less the insulator's, and that for electrons is the insulator's conduction edge less the channel's. By our own rule, the glass's valence edge passes over one filled level for every 20 anions, which in oxides usually puts it 0.2 to 0.7 eV under the highest, and with nitrogen can put it further. Its conduction edge passes over up to as many empty levels that are spread over fewer than ten atoms.", "notes_on_the_results": {"caveats": ["The channel has next to no gap in this calculation, and any that the real one has would lower the barrier for electrons."]}, "run_times": ["r²SCAN and HSE06 on the channel's crystal in our DFT code (8 atoms): 59 s on 16 vCPUs (AMD EPYC).", "melt, quench and vibrations of the glass with PET-MAD, 6 runs (126 atoms): 1,269 to 2,663 s each on 4 vCPUs (AMD EPYC, Intel Xeon).", "r²SCAN relaxation of the glass in our DFT code, 6 runs (126 atoms): 90 to 244 s each on 16 vCPUs (AMD EPYC, Intel Xeon).", "levels of the glass in our DFT code, once with HSE06 and twice with dielectric-dependent PBE0, 6 runs (126 atoms): 185 to 324 s each on 16 vCPUs (AMD EPYC).", "melt and quench of the insulator on the channel with PET-MAD, 10 runs (325 atoms): 1,461 to 1,950 s each on 16 vCPUs (AMD EPYC, Intel Xeon).", "r²SCAN relaxation of the stack in our DFT code, 10 runs (325 atoms): 533 to 890 s each on 16 vCPUs (AMD EPYC, Intel Xeon)."]}